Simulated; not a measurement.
{"material": "amorphous SiO₂/largely crystalline HfO₂ with an oxide layer of 75% Na and 25% Tb", "family": "dipole layers between amorphous silica and largely crystalline hafnia", "design": {"dopant": "Na", "codopant": "Tb", "share": 25}, "added_cations_1e14_per_cm2": {"Na": 5.44, "Tb": 1.81}, "method": "Learned potentials made this structure. NEP89 quenched the two films, and PET-MAD relaxed them, and then, with every mass set to 25 u, melted the middle of the stack at 5000 K, held it at 3200 K for 4.5 ps, cooled it to 1400 K in 9 ps and then to 100 K, and relaxed it. r²SCAN in our DFT code at 500 eV (PAW, Γ point, dipole correction) then relaxed it for up to 12 steps, towards 0.12 eV/Å. Atoms tagged 0 stayed where the potentials put them, and those tagged 2 moved as one body. The undoped stacks' and crystalline oxides' values were calculated beforehand in our DFT code, with the same PAW files. A threshold shift is the vacuum step of a blank, which is the same stack with a layer of HfO₂, less this stack's. The learned potential is poor for open 4f shells, so it melted Y in place of Tb, and only the DFT relaxation tells the two apart. There Tb is trivalent, with its 4f electrons held in the core, so their levels are left out of the gap.", "check_against_measurements": "This method missed its check: for six elements, differences between mean shifts were 0.32 V off, where 0.25 was allowed and predicting no change gives 0.44. That supports a large change's direction, and not its size. The other quantities are unchecked. No measured shift was compared for Na. No measured shift was compared for Tb.", "limits": "There is no silicon channel, gate metal or fixed charge, and the layer was put at the interface by hand. The potentials have no explicit long-range electrostatics. PET-MAD's energies favour large dipoles more than r²SCAN's do, so it probably exaggerates differences between layers. The slab's free faces can set its gap. The melt's height is fixed by an assumed volume for each oxide, which the added thickness mostly repeats.", "note": "This is one small glass. Its step scatters from glass to glass by 0.6 to 1.2 V, depending on the layer, so only the mean of many is a prediction. A state's shares are as our DFT code divides it among the atoms, and another division would give other shares.", "caution": "Some of these results are doubtful; see the notes after them.", "zero_of_the_shifts": "The blank only adds HfO₂ to HfO₂, which should shift nothing, yet its vacuum step lies 0.26 ± 0.05 V from that of the stack with no layer, for an unknown cause. So the zero of these shifts is unsure by about that much, and those from the blank were mostly more negative than the measured ones.", "threshold_shift_of_all_cells_V": {"mean": -1.317, "standard_error": 0.083, "cells": 126, "mean_from_the_stack_with_no_layer": -1.059}, "r2SCAN": {"vacuum_step_hafnia_less_silica_eV": -0.535, "slab_gap_eV": 4.334, "highest_filled_state_shares": {"Si": 0.01, "O": 0.96, "Hf": 0.03, "Na": 0.0, "Tb": 0.0}, "lowest_empty_state_shares": {"Si": 0.15, "O": 0.64, "Hf": 0.09, "Na": 0.11, "Tb": 0.02}, "threshold_shift_V": -1.306, "largest_force_left_eV_per_angstrom": 0.103, "dopants": {"Na": {"effective_coordination_number": 4.0, "oxygen_bond_angstrom": 2.323, "share_of_its_oxygens_on_Si": 0.87, "share_of_its_oxygens_on_Hf": 0.35}, "Tb": {"effective_coordination_number": 5.17, "oxygen_bond_angstrom": 2.324, "share_of_its_oxygens_on_Si": 0.46, "share_of_its_oxygens_on_Hf": 0.69}}, "Si_O_Si_bridges": 42, "oxygens_on_one_Si": 14, "O_O_bonds": 0}, "structure_from_the_learned_potentials": {"cell_angstrom": [10.5, 10.5, 29.0], "elements": "Si O O O O Si Si O O O Si O Si O O Si Si O Si Si O O O O O O O Si O O Si O O O O O O O Si O Si Si O O Si O Si O O O O Si O O O O Si O O O Si O O Si O O Si O O Si Si Si O O O O Hf O O Hf Hf O O O O O Hf O O O O O Hf O O O Hf O O O O O O Hf O O Hf Hf Hf O O O O O Hf O O Hf Hf Hf O O Hf O O Hf O O O O Hf Hf O O Hf O Hf O Hf Hf O Hf Hf O Na Na O O Na Na Na O Tb Tb O Na O O", "tags": "11111010010010001101010101001101001111001001101010010010000111100101101111211121121112111212112221221111212212122111111222222121212211222212222211111111111111", "positions_angstrom": [[10.067, 1.79, 12.666], [3.278, 7.0, 13.286], [2.516, 0.02, 12.258], [1.255, 5.618, 12.353], [9.01, 1.956, 13.94], [1.683, 9.349, 6.21], [9.21, 6.776, 9.914], [3.358, 4.165, 8.806], [4.925, 0.256, 5.967], [8.295, 8.014, 10.494], [9.61, 0.079, 6.394], [5.833, 0.377, 8.434], [4.351, 2.381, 11.528], [0.012, 7.313, 9.086], [5.95, 8.423, 5.638], [5.747, 9.278, 8.704], [8.541, 2.925, 10.152], [3.17, 2.541, 12.692], [7.364, 8.308, 6.482], [6.422, 4.631, 11.547], [2.105, 6.207, 8.053], [1.642, 8.351, 19.384], [8.967, 1.576, 6.216], [1.23, 9.992, 17.62], [4.511, 8.769, 7.759], [5.757, 8.751, 10.243], [7.072, 8.589, 8.065], [4.584, 9.181, 6.165], [8.796, 1.824, 11.356], [5.311, 1.196, 11.888], [1.116, 0.447, 8.515], [4.937, 3.938, 11.56], [8.209, 4.13, 6.906], [3.106, 8.949, 5.487], [0.568, 3.742, 16.476], [10.41, 3.505, 12.459], [7.204, 3.801, 10.401], [7.167, 4.396, 12.955], [8.014, 2.541, 7.138], [8.266, 6.064, 8.807], [6.796, 7.779, 11.13], [0.682, 6.831, 7.682], [0.907, 7.991, 6.603], [10.386, 0.157, 12.095], [2.29, 6.865, 12.036], [1.533, 2.036, 8.5], [0.4, 9.234, 18.781], [8.243, 2.182, 8.71], [1.44, 4.737, 10.102], [2.145, 10.183, 7.522], [6.48, 2.259, 6.73], [1.213, 9.862, 11.542], [10.131, 0.107, 7.952], [10.202, 5.732, 7.026], [6.351, 6.228, 11.147], [7.892, 6.78, 6.313], [8.597, 5.654, 7.257], [3.987, 2.076, 7.54], [8.492, 9.428, 6.074], [9.589, 5.909, 11.207], [0.256, 4.672, 11.216], [3.126, 6.554, 10.558], [9.857, 3.777, 10.034], [5.31, 1.259, 7.171], [0.48, 10.253, 5.516], [3.556, 2.005, 10.154], [3.064, 2.584, 8.738], [1.18, 10.25, 9.96], [1.379, 8.263, 11.726], [2.675, 5.5, 9.373], [2.514, 1.226, 13.38], [2.185, 3.673, 16.918], [4.823, 0.041, 17.636], [6.09, 2.563, 17.956], [1.923, 9.319, 21.7], [7.158, 0.506, 19.813], [4.799, 10.224, 15.67], [8.851, 5.587, 17.75], [8.922, 9.319, 21.698], [8.172, 1.193, 15.638], [2.1, 6.328, 19.204], [3.674, 8.993, 23.512], [9.72, 8.229, 18.383], [1.964, 4.222, 18.508], [10.425, 10.377, 19.837], [1.919, 1.346, 21.498], [10.271, 4.151, 18.331], [0.139, 5.614, 19.761], [3.763, 5.518, 19.933], [5.422, 4.067, 21.698], [9.075, 0.901, 17.368], [8.923, 4.071, 21.701], [5.5, 6.52, 19.332], [8.593, 9.784, 15.028], [3.672, 1.3, 23.452], [0.171, 6.552, 23.463], [3.674, 10.432, 21.982], [8.512, 3.232, 18.783], [7.173, 6.551, 23.458], [1.924, 4.071, 21.696], [3.351, 0.687, 14.636], [3.326, 8.882, 16.209], [3.439, 0.242, 19.723], [5.335, 1.332, 19.261], [0.175, 3.741, 23.511], [6.316, 0.914, 15.142], [5.422, 7.846, 23.088], [0.172, 10.434, 21.982], [7.091, 4.195, 17.623], [7.171, 3.741, 23.513], [4.032, 2.786, 19.769], [0.172, 8.994, 23.511], [8.92, 1.347, 21.501], [2.494, 2.113, 17.362], [7.548, 8.254, 14.458], [0.254, 2.507, 19.456], [3.164, 4.472, 15.944], [8.952, 1.337, 19.298], [8.635, 6.822, 19.377], [8.922, 7.847, 23.089], [8.924, 6.598, 21.504], [3.674, 6.551, 23.46], [5.422, 2.595, 23.088], [5.42, 1.346, 21.502], [0.172, 1.301, 23.454], [2.289, 2.114, 19.451], [7.171, 8.992, 23.512], [5.647, 5.661, 17.458], [5.42, 6.594, 21.504], [3.991, 7.607, 18.475], [8.922, 2.596, 23.087], [1.922, 7.848, 23.092], [8.576, 6.609, 14.754], [6.99, 7.851, 19.296], [0.173, 5.186, 21.989], [5.423, 9.317, 21.696], [3.673, 5.184, 21.987], [7.173, 1.3, 23.459], [3.125, 9.366, 18.142], [7.173, 5.183, 21.986], [1.921, 6.598, 21.507], [1.923, 2.596, 23.084], [7.174, 10.434, 21.985], [3.672, 3.742, 23.512], [1.01, 0.972, 16.022], [8.872, 10.321, 10.107], [5.792, 8.46, 15.334], [6.819, 8.438, 12.591], [10.28, 7.166, 16.355], [6.971, 1.936, 12.922], [2.882, 4.559, 13.637], [7.131, 5.285, 19.78], [8.851, 4.482, 14.224], [3.798, 6.686, 16.21], [0.981, 1.607, 13.734], [4.608, 9.558, 12.164], [7.917, 3.445, 15.924], [1.883, 6.565, 17.247]]}, "structure_after_r2SCAN": {"cell_angstrom": [10.5, 10.5, 29.0], "elements": "Si O O O O Si Si O O O Si O Si O O Si Si O Si Si O O O O O O O Si O O Si O O O O O O O Si O Si Si O O Si O Si O O O O Si O O O O Si O O O Si O O Si O O Si O O Si Si Si O O O O Hf O O Hf Hf O O O O O Hf O O O O O Hf O O O Hf O O O O O O Hf O O Hf Hf Hf O O O O O Hf O O Hf Hf Hf O O Hf O O Hf O O O O Hf Hf O O Hf O Hf O Hf Hf O Hf Hf O Na Na O O Na Na Na O Tb Tb O Na O O", "tags": "11111010010010001101010101001101001111001001101010010010000111100101101111211121121112111212112221221111212212122111111222222121212211222212222211111111111111", "positions_angstrom": [[10.03, 1.848, 12.602], [3.175, 6.99, 13.34], [2.503, 0.048, 12.231], [1.211, 5.649, 12.325], [8.991, 1.97, 13.886], [1.683, 9.349, 6.21], [9.193, 6.805, 9.904], [3.358, 4.165, 8.806], [4.925, 0.256, 5.967], [8.275, 8.047, 10.478], [9.61, 0.079, 6.394], [5.833, 0.377, 8.434], [4.369, 2.431, 11.468], [0.012, 7.313, 9.086], [5.95, 8.423, 5.638], [5.747, 9.278, 8.704], [8.525, 2.967, 10.121], [3.138, 2.591, 12.555], [7.364, 8.308, 6.482], [6.426, 4.674, 11.506], [2.105, 6.207, 8.053], [1.158, 8.562, 19.102], [8.967, 1.576, 6.216], [0.759, 10.087, 17.252], [4.511, 8.769, 7.759], [5.724, 8.761, 10.23], [7.072, 8.589, 8.065], [4.584, 9.181, 6.165], [8.788, 1.863, 11.315], [5.362, 1.279, 11.826], [1.116, 0.447, 8.515], [4.927, 3.996, 11.515], [8.209, 4.13, 6.906], [3.106, 8.949, 5.487], [0.064, 4.017, 16.125], [10.365, 3.553, 12.405], [7.171, 3.818, 10.347], [7.19, 4.458, 12.89], [8.014, 2.541, 7.138], [8.266, 6.064, 8.807], [6.773, 7.801, 11.104], [0.682, 6.831, 7.682], [0.907, 7.991, 6.603], [10.358, 0.182, 12.058], [2.235, 6.888, 12.029], [1.533, 2.036, 8.5], [-0.067, 9.454, 18.49], [8.243, 2.182, 8.71], [1.438, 4.733, 10.098], [2.145, 10.183, 7.522], [6.48, 2.259, 6.73], [1.19, 9.888, 11.537], [10.131, 0.107, 7.952], [10.202, 5.732, 7.026], [6.323, 6.258, 11.071], [7.892, 6.78, 6.313], [8.597, 5.654, 7.257], [3.987, 2.076, 7.54], [8.492, 9.428, 6.074], [9.568, 5.945, 11.193], [0.224, 4.705, 11.191], [3.103, 6.561, 10.578], [9.828, 3.834, 9.985], [5.31, 1.259, 7.171], [0.48, 10.253, 5.516], [3.585, 1.982, 10.117], [3.064, 2.584, 8.738], [1.186, 10.243, 9.949], [1.354, 8.29, 11.74], [2.675, 5.5, 9.373], [2.479, 1.313, 13.288], [1.689, 3.88, 16.598], [4.466, 0.158, 17.458], [5.597, 2.765, 17.674], [1.457, 9.55, 21.406], [6.705, 0.744, 19.536], [4.624, 10.265, 15.551], [8.372, 5.78, 17.455], [8.455, 9.55, 21.405], [7.961, 1.243, 15.465], [1.672, 6.554, 18.879], [3.207, 9.224, 23.219], [9.23, 8.466, 18.131], [1.466, 4.471, 18.159], [10.037, 10.634, 19.541], [1.453, 1.577, 21.205], [9.789, 4.39, 18.06], [-0.331, 5.846, 19.458], [3.299, 5.697, 19.636], [4.956, 4.298, 21.405], [8.77, 1.035, 17.206], [8.457, 4.302, 21.408], [5.035, 6.689, 19.023], [8.469, 9.815, 14.954], [3.206, 1.531, 23.159], [-0.295, 6.783, 23.17], [3.208, 10.662, 21.688], [8.044, 3.436, 18.508], [6.706, 6.782, 23.164], [1.457, 4.301, 21.403], [3.298, 0.883, 14.566], [3.007, 9.055, 15.92], [2.935, 0.463, 19.403], [4.865, 1.541, 18.998], [-0.291, 3.972, 23.218], [6.152, 0.889, 14.919], [4.956, 8.077, 22.795], [-0.295, 10.664, 21.689], [6.638, 4.357, 17.32], [6.705, 3.972, 23.22], [3.538, 2.992, 19.466], [-0.295, 9.225, 23.218], [8.454, 1.578, 21.208], [1.931, 2.319, 17.069], [7.361, 8.31, 14.443], [-0.216, 2.789, 19.234], [2.712, 4.628, 15.642], [8.51, 1.586, 19.08], [8.163, 7.025, 19.075], [8.455, 8.078, 22.796], [8.457, 6.829, 21.211], [3.208, 6.781, 23.167], [4.956, 2.826, 22.794], [4.954, 1.577, 21.208], [-0.294, 1.531, 23.161], [1.8, 2.321, 19.173], [6.704, 9.223, 23.219], [5.202, 5.836, 17.144], [4.954, 6.825, 21.211], [3.534, 7.843, 18.313], [8.456, 2.826, 22.794], [1.455, 8.079, 22.799], [8.444, 6.714, 14.648], [6.516, 8.031, 18.973], [-0.294, 5.416, 21.696], [4.957, 9.548, 21.403], [3.207, 5.415, 21.694], [6.707, 1.53, 23.166], [2.668, 9.538, 17.842], [6.707, 5.414, 21.693], [1.455, 6.829, 21.214], [1.456, 2.826, 22.791], [6.707, 10.664, 21.692], [3.206, 3.972, 23.219], [0.594, 1.1, 15.746], [8.856, 10.361, 10.114], [5.553, 8.459, 15.246], [6.728, 8.473, 12.551], [10.094, 7.689, 16.061], [6.939, 2.121, 12.881], [2.936, 4.564, 13.44], [6.672, 5.474, 19.496], [8.883, 4.576, 14.28], [3.449, 6.847, 15.766], [0.949, 1.697, 13.606], [4.669, 9.71, 12.076], [7.606, 3.499, 15.722], [1.535, 6.844, 16.93]]}, "notes_on_the_results": {"known_limit": "Where our DFT code holds a lanthanide's 4f shell in the core, it uses pslibrary's PAW files with an added f projector. That projector was set by agreement with VASP, so a repeat in VASP isn't wholly independent. "}, "run_times": ["melt and quench of 2 cells with the learned potential PET-MAD, 64 runs (158 atoms): 2,491 to 6,196 s each on 4 vCPUs (AMD EPYC, Intel Xeon).", "r²SCAN relaxation in our DFT code, 127 runs (158 atoms): 100 to 1,220 s each on 16 vCPUs (AMD EPYC, Intel Xeon).", "HSE06 single point in our DFT code, 4 runs (158 atoms): 748 to 918 s each on 16 vCPUs (Intel Xeon)."]}